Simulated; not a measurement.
{"formula": "MoCo2Zn2", "space_group": "Cmmm", "property": "electric field gradients and quadrupole couplings", "method": {"name": "r²SCAN", "program": "dft", "known_error": "In our tests on 74 crystals, none a known magnet or with a U, 83 quadrupole couplings lay typically 10% from the measured ones, but small ones can be far off, and in four salts with nearly degenerate d orbitals Fe's Mössbauer splittings were mostly 1.6 to 3 times too large."}, "notes": ["The gradients are for atoms at rest. Vzz is the tensor's principal value of largest size. A coupling is the size of eQVzz/h, for the isotope's tabulated quadrupole moment Q (Stone, IAEA, INDC(NDS)-0833, 2021).", "The gradients are those of the magnetic state, whose order, uneven filling of the orbitals or slight distortion can give a site a gradient or an asymmetry that the structure's symmetry forbids. Where it makes a site's atoms differ, the largest is given. An NQR line leaves out the hyperfine field of that order, which would split it.", "The remaining notes are on the crystal's structure and ground state.", "r²SCAN puts the magnetic metals Cr, Fe and Co too low in energy beside many of their compounds, so one that has been made can seem unstable, most of all where that element is among its competing phases.", "r²SCAN can give a metal moments that are too large, or that the real one lacks, and can choose the wrong order."], "caution": "Some of these results are doubtful; see the notes after them.", "structure": {"cell": {"a": 2.71, "b": 17.982, "c": 2.74}, "sites": [["Mo", "2a", 0, 0, 0], ["Co", "4j", 0, 0.4041, 0.5], ["Zn", "4i", 0, 0.1862, 0]], "relaxed_in": "r²SCAN", "starting_structure": "a calculated one from the Alexandria database"}, "values": {"sites": {"Mo": {"Vzz_1e21_V_per_m2": 2.05, "asymmetry": 0.42, "isotope": "95Mo", "quadrupole_coupling_size_MHz": 1.09, "highest_NQR_line_MHz": 0.317}, "Co": {"Vzz_1e21_V_per_m2": 2.35, "asymmetry": 0.14, "Vzz_axis": "along b", "isotope": "59Co", "quadrupole_coupling_size_MHz": 23.8, "highest_NQR_line_MHz": 5.1}, "Zn": {"Vzz_1e21_V_per_m2": -1.7, "asymmetry": 0.05, "isotope": "67Zn", "quadrupole_coupling_size_MHz": 5.02, "highest_NQR_line_MHz": 1.51}}}, "ground_state": {"method": "r²SCAN", "program": "dft", "energy_above_hull_meV_per_atom": 127, "magnetic_order": "antiferromagnetic"}, "notes_on_the_results": {"notes": ["By Löwdin's projections, Co's d orbitals hold 7.86 electrons, and dxy + dx²−y² − (dxz + dyz)/2 − dz² is +0.04, with z along the axis of Vzz. These counts move charge from anions to cations, so they compare only between sites with like neighbours, and to about 0.03 electron. A positive imbalance makes Vzz more positive, but uneven p orbitals, which aren't counted, often outweigh it.", "At Mo and Zn, a coarser mesh of k-points may change the gradient by up to a quarter, or by 0.04 × 10²¹ V/m² where it is small."]}, "run_times": {"this_property": ["r²SCAN single point with electric field gradients, 2 runs (10 atoms, spin-polarised): 73 s (1,440 k-points) and 2.2 min (3,150 k-points) on 16 vCPUs (AMD EPYC).", "r²SCAN single point (10 atoms, 672 k-points, spin-polarised): 56 s on 16 vCPUs (AMD EPYC).", "Together these used 70 vCPU-minutes."]}}